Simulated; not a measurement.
{"formula": "Tl3CuNb2Se12", "space_group": "P2_1/c", "property": "relaxed structure and ground state", "method": {"name": "SCAN", "program": "VASP 6.6.1", "in_general": "The crystal is relaxed with density functional theory in VASP, a plane-wave PAW code, using SCAN, a meta-GGA functional, with spin. DFT starts from a learned potential's guess (PET-MAD or PET-OMat) where that lies near the starting structure, and from the starting structure too where the guess goes far. A few collinear magnetic orders are tried wherever a moment survives, and the relaxation keeps the starting symmetry unless such an order lowers it. All this is at 0 K, for perfectly ordered crystals, without zero-point energy, spin–orbit coupling, a Hubbard U or long-range dispersion forces. VASP gives the energies, forces and stresses, and our own optimiser moves the atoms and the cell, with the stress corrected for the finite cutoff.", "caveats": ["Spin–orbit coupling, which is left out, may narrow this gap. In our tests on 202 insulators with thallium, pooled over methods from PBE and r²SCAN to hybrids and G₀W₀, it took 0.15 eV off the gap in the median, and up to 1.0."]}, "values": {"volume_Å3_per_atom": 27.29, "density_g_per_cm3": 6.12, "formation_energy_eV_per_atom": -0.506, "band_gap_eV": 1.23, "least_direct_gap_eV": 1.23, "magnetic_order": "none"}, "structure": {"cell": {"a": 9.679, "b": 13.513, "c": 17.041, "beta": 118.16}, "sites": [["Tl", "4e", 0.1056, 0.0936, 0.2343], ["Tl", "4e", 0.2457, 0.5791, 1.0006], ["Tl", "4e", 0.3345, 0.1202, 0.8574], ["Cu", "4e", 0.1088, 0.192, 0.4291], ["Nb", "4e", 0.2138, 0.7256, 0.2196], ["Nb", "4e", 0.4094, 0.2238, 0.5842], ["Se", "4e", 0.0034, 0.6411, 0.6324], ["Se", "4e", 0.0065, 0.111, 0.0162], ["Se", "4e", 0.0651, 0.7049, 0.7986], ["Se", "4e", 0.0784, 0.5693, 0.1556], ["Se", "4e", 0.1317, 0.2323, 0.5733], ["Se", "4e", 0.3292, 0.7216, 0.6185], ["Se", "4e", 0.3488, 0.6626, 0.3921], ["Se", "4e", 0.3639, 0.6037, 0.8232], ["Se", "4e", 0.3579, 0.1614, 0.4379], ["Se", "4e", 0.3988, 0.0868, 0.0655], ["Se", "4e", 0.3884, 0.07, 0.6691], ["Se", "4e", 0.4917, 0.6791, 0.2453]], "relaxed_in": "SCAN", "starting_structure": "a measured one from the Crystallography Open Database", "before_relaxation": {"space_group": "P2_1/c", "cell": {"a": 9.575, "b": 13.172, "c": 16.83, "beta": 117.73}, "sites": [["Tl", "4e", 0.1076, 0.0904, 0.2336], ["Tl", "4e", 0.2391, 0.5797, 0.9969], ["Tl", "4e", 0.3253, 0.1179, 0.85], ["Cu", "4e", 0.1068, 0.1846, 0.4272], ["Nb", "4e", 0.2169, 0.7251, 0.2229], ["Nb", "4e", 0.4102, 0.222, 0.5837], ["Se", "4e", 0.0029, 0.6411, 0.6298], ["Se", "4e", 0.0041, 0.1147, 0.0177], ["Se", "4e", 0.0619, 0.7072, 0.8011], ["Se", "4e", 0.0881, 0.562, 0.1612], ["Se", "4e", 0.1307, 0.2258, 0.575], ["Se", "4e", 0.3333, 0.7203, 0.6204], ["Se", "4e", 0.3531, 0.6585, 0.3968], ["Se", "4e", 0.3597, 0.6012, 0.8231], ["Se", "4e", 0.3629, 0.1553, 0.4382], ["Se", "4e", 0.3916, 0.0844, 0.0617], ["Se", "4e", 0.3942, 0.0644, 0.6711], ["Se", "4e", 0.4973, 0.6792, 0.247]]}}, "measured": ["Measured at 175 K: a = 9.575 Å, b = 13.172 Å, c = 16.830 Å and β = 117.73° (McGuire et al., Chemistry of Materials, 2005; COD 4000525). The relaxed volume is 4.6% larger. In the measured cell, the relaxed fractional coordinates put every atom within 0.14 Å of its measured place."], "notes_on_the_results": {"notes": ["Relaxed Tl₃CuNb₂Se₁₂: space group P2_1/c, 72 atoms in the primitive cell, 27.29 Å³ per atom, 6.12 g/cm³", "Neighbours: Tl1 has 7 Se at 3.10 to 3.71 Å and 1 Cu at 3.56 Å [2 more Se at 3.92 to 3.99 Å]. Tl2 has 10 Se at 3.23 to 3.94 Å [2 more Se at 4.28 to 4.32 Å]. Tl3 has 11 Se at 3.22 to 4.06 Å [1 more Se at 4.54 Å]. Cu has 4 Se (2 at 2.38, 1 at 2.42 and 1 at 2.51 Å) and 2 Nb at 2.89 and 2.98 Å [CuSe₄ tetrahedron, angles 92 to 117°]. Nb1 and Nb2 have 7 Se at 2.45 to 2.91 Å and 1 Cu at 2.89 to 2.98 Å [distorted NbSe₇ pentagonal bipyramid]. Se1 has 1 Cu at 2.51 Å, 2 Se at 2.52 and 2.74 Å, 1 Nb at 2.60 Å and 2 Tl at 3.37 and 3.53 Å. Se2 has 3 Se (1 at 2.40, 1 at 2.52 and 1 at 3.04 Å, the nearest two 92° apart) and 1 Tl at 3.38 Å. Se3 has 1 Nb at 2.57 Å, 3 Se (1 at 2.74, 1 at 3.03 and 1 at 3.04 Å) and 3 Tl (1 at 3.10, 1 at 3.48 and 1 at 3.69 Å). Se4 has 1 Cu at 2.38 Å, 1 Nb at 2.45 Å (Cu–Se–Nb 76°) and 3 Tl (1 at 3.15, 1 at 3.61 and 1 at 3.70 Å). Se5 has 1 Se at 2.40 Å, 1 Cu at 2.42 Å, 1 Nb at 2.61 Å and 2 Tl at 3.71 and 3.86 Å. Se6, Se10 and Se11 have 1 Se at 2.38 to 2.42 Å, 1 Nb at 2.56 to 2.59 Å (Se–Se–Nb 62 to 64°) and 2 Tl at 3.23 to 3.61 Å. Se7 has 2 Se at 2.42 and 3.03 Å, 2 Nb at 2.67 and 2.73 Å and 3 Tl (1 at 3.86, 1 at 3.95 and 1 at 3.99 Å). Se8 has 2 Se at 2.38 and 3.04 Å, 2 Nb at 2.58 and 2.85 Å and 2 Tl at 3.48 and 3.72 Å. Se9 has 1 Cu at 2.38 Å, 1 Nb at 2.45 Å (Cu–Se–Nb 74°) and 4 Tl at 3.22 to 3.74 Å. Se12 has 1 Se at 2.40 Å and 2 Nb at 2.59 and 2.91 Å. The shortest Nb–Nb distance is 3.67 Å and Tl–Nb 3.95 Å.", "DFT ends in this structure both from the starting structure and from a learned potential's guess.", "Formation energy: −0.506 eV per atom, from hcp Tl (space group P6_3/mmc), fcc Cu (space group Fm-3m), bcc Nb (space group Im-3m) and trigonal Se (space group P3_121).", "Magnetism: no moments survive from a start with parallel spins.", "Band gap (SCAN): 1.23 eV, direct, at Γ. The valence bands are as high at a point near k = (0, 0.22, 0), to within 0.01 eV. Spin–orbit coupling, which is left out, may narrow this gap. In our tests on 202 insulators with thallium, pooled over methods from PBE and r²SCAN to hybrids and G₀W₀, it took 0.15 eV off the gap in the median, and up to 1.0. Here k is in the reciprocal axes of the conventional cell."]}, "run_times": {"this_calculation": ["The learned potential PET-MAD, first guess at the structure, which DFT may not use (72 atoms): 20 s on 4 vCPUs (Intel Xeon).", "VASP, SCAN single point, 2 runs (72 atoms, 4 k-points, spin-polarised, light settings): 57 min to 2.1 h each on 16 vCPUs (AMD EPYC).", "The learned potential PET-OMat, finite-difference Hessian to precondition DFT's relaxation, 4 runs (72 atoms): 21 to 25 s each on 4 vCPUs, summing to 91 s.", "VASP, SCAN relaxation, 4 runs (72 atoms): from 2.3 h (2 k-points, 5 steps) to 5.1 h (4 k-points, 11 steps) on 32 vCPUs, summing to 13 h.", "VASP, SCAN single point with band energies (72 atoms, 6 k-points, bands at 111 k-points): 5.6 h on 32 vCPUs (AMD EPYC).", "Together these used 645 vCPU-hours."]}}